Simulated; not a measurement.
{"formula": "LiLaZn2Ge2", "space_group": "P-3m1", "property": "optical response and colour of a metal", "method": {"name": "r²SCAN", "program": "dft", "known_error": "In our tests on 21 metals, its reflectance near 633 nm missed the measured one by 4 percentage points in the median, but by 19 to 28 in copper, TiN and AuAl₂, and in an earlier test by 38 in VN."}, "notes": ["The spectrum is that of independent particles, without local fields or spin–orbit coupling. The free electrons' damping isn't calculated, but taken as 0.1 eV. The transitions between bands are smeared by 0.1 eV, and their lifetimes, which would smooth peaks and dips, are left out.", "A reflectance is a flat surface's at normal incidence, and the colour is that of its mirror reflection in daylight. They and ε are means over polarisations. The film is free-standing and has that mean ε, and the sunlight is AM1.5G. The sphere is far smaller than the wavelength, and a value for a range is a mean over photon energy. The dip is the lowest clear local minimum from 390 to 750 nm, and its place is only rough.", "r²SCAN misplaces the f levels of La, so the transitions from or to them are unreliable.", "The lowest plasmon is taken as the first energy at which ε₁ rises through zero with an ε₂ under 2, or under 5 if that zero is sharp. The strongest peak of energy loss can lie far higher. Over 8 eV ε₁ often grazes zero, so the plasmon can be many eV wide, and another zero could have counted. Its energy hasn't been tested against measurement."], "structure": {"cell": {"a": 4.282, "c": 7.187}, "sites": [["Li", "1a", 0, 0, 0], ["La", "1b", 0, 0, 0.5], ["Zn", "2d", "1/3", "2/3", 0.1622], ["Ge", "2d", "1/3", "2/3", 0.7666]], "relaxed_in": "r²SCAN", "starting_structure": "a guess, made by putting other elements into another crystal's structure, and relaxing or resizing it with learned potentials"}, "values": {"unscreened_plasma_energy_of_free_electrons_eV": 2.49, "least_unscreened_plasma_energy_over_polarisations_eV": 2.19, "polarisation_of_plasmon_and_onset": "along c", "lowest_plasmon_eV": 13.67, "interband_onset_eV": null, "reflectance_percent": {"450 nm": 49, "550 nm": 49, "633 nm": 49, "650 nm": 50}, "permittivity_at_633_nm": {"ε1": 7.7, "ε2": 20}, "dip_in_reflectance": {"wavelength_nm": 560, "reflectance_percent": 49}, "interband_ε2": {"0.5 eV": 21, "0.75 eV": 21, "1 eV": 18, "1.25 eV": 19, "1.5 eV": 26, "2 eV": 20, "3 eV": 18, "5 eV": 9.8}, "colour_CIELAB": {"L*": 75, "a*": 0, "b*": 0, "C*": 0}, "sunlight_absorbed_by_an_opaque_piece_percent": 49, "daylight_through_a_10_nm_film_percent": 22, "width_of_hyperbolic_range_eV": 0.0, "absorption_of_a_small_sphere_in_water_um2_per_um3": {"400 to 700 nm": 11, "700 to 1350 nm": 4.0}, "mean_interband_ε2_from_800_to_2500_nm": 21}, "ground_state": {"method": "r²SCAN", "program": "dft", "energy_above_hull_meV_per_atom": 0, "magnetic_order": "none"}, "notes_on_the_results": {"notes": ["The free electrons' plasma energy is 2.49 eV (2.2 across c and 3.0 along c). The plasmon is given for light polarised along c, where the crystal conducts best. That polarisation's ε₁ first rises through zero at 0.41 eV, but with an ε₂ of 42 that is too damped to count as a plasmon. The lowest zero that is sharp, or has little loss, is the plasmon at 13.67 eV.", "Up to 8 eV, the mean ε₂ of the transitions between bands has local peaks of 22 at 0.6 eV and 27 at 1.6 eV. For light polarised along c, the ε₂ of the transitions between bands is already over 1 at 0.3 eV, the lowest energy that is looked at, so no onset is given. A clear window, in which it stays under 1 just above the plasmon, is looked for only where the plasmon lies under 5 eV.", "At 633 nm, depending on the polarisation, it reflects 51% across c and 45% along c, a contrast of 6 points.", "The absorption of a small sphere of it in water has no strong, clear peak between 0.5 and 5 eV, but rises to 49 μm² per μm³ by 5 eV. The sphere's plasmon needs ε₁ near −3.5 and a small ε₂.", "From 3.10 eV to 4.07 eV, ε₁ is negative for one polarisation and positive for another. But to count as hyperbolic it has to be larger in size than ε₂ in both, and no such range is 0.05 eV wide. Within that stretch it comes nearest at 3.48 eV, where ε is −1.8 + 17i across c and 3.7 + 18i along c."]}, "run_times": {"this_property": ["r²SCAN single point with independent-particle optics (6 atoms, 600 k-points, 80 bands, k·p interpolation between the k-points): 2.1 min on 4 vCPUs (Intel Xeon)."]}}